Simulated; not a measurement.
{"formula": "Sb(SO4)2", "space_group": "P-3m1", "property": "relaxed structure and formation energy", "method": {"name": "r²SCAN+rVV10", "program": "dft", "known_error": "On layered crystals in our tests, it missed measured formation enthalpies by 0.08 eV per atom and volumes by 1.9% on average. Its competing phases and elements may have used any of our builds. Put on one zero, their energies agreed within 0.13 meV per atom in nine of ten, but about one magnetic run in fifty ended in another state."}, "notes": ["The values with spin–orbit coupling rest on a further run, with no atom moved. All the others leave it out.", "The hull is built from a list of measured and predicted phases of these elements, in the same method. Most of those were relaxed by a learned potential and then loosely by DFT, which in a few left the potential's cell as it was.", "The states at the Fermi level are averaged over about 0.1 eV.", "A label such as O1 counts that element's sites, in the structure's order.", "The formation energy is relative to rhombohedral Sb, orthorhombic S₈ and O₂ molecules."], "caution": "Some of these results are doubtful; see the notes after them.", "values": {"formation_energy_eV_per_atom": -1.231, "energy_above_hull_meV_per_atom": 101, "cohesive_energy_eV_per_atom": 4.12, "band_gap_eV": 0.0, "states_at_fermi_level_per_eV_per_atom": 0.18, "unenhanced_sommerfeld_coefficient_mJ_per_K2_per_mol_of_atoms": 0.42, "density_g_per_cm3": 3.6, "volume_Å3_per_atom": 13.15, "magnetic_order": "none", "formation_energy_with_spin_orbit_eV_per_atom": -1.226, "band_gap_with_spin_orbit_eV": 0.0, "states_at_fermi_level_with_spin_orbit_per_eV_per_atom": 0.18, "dimensions_of_bonding": 2, "is_polar": false, "nearest_neighbours_Å": {"S–O": 1.42, "Sb–O": 2.08}, "neighbours": {"Sb": "6 O at 2.08 Å [SbO₆ octahedron]", "S": "4 O (1 at 1.42 and 3 at 1.50 Å)", "O1": "1 S at 1.42 Å", "O2": "1 S at 1.50 Å and 1 Sb at 2.08 Å (S–O–Sb 165°)"}, "lowest_mixture_of_other_formulas": [{"formula": "Sb2S6O21", "space_group": "P-1", "share_of_atoms": 0.879, "formation_energy_eV_per_atom": -1.335, "structure_is_from": "the Materials Project"}, {"formula": "Sb2O5", "space_group": "C2/c", "share_of_atoms": 0.106, "formation_energy_eV_per_atom": -1.493}, {"formula": "O2", "space_group": "C2/m", "share_of_atoms": 0.015, "formation_energy_eV_per_atom": -0.068, "structure_is_from": "the Materials Project"}], "energy_above_that_mixture_meV_per_atom": 101}, "structure": {"cell": {"a": 5.312, "c": 5.919}, "sites": [["Sb", "1a", 0, 0, 0], ["S", "2d", "1/3", "2/3", 0.3021], ["O", "2d", "1/3", "2/3", 0.5424], ["O", "6i", 0.1814, 0.8186, 0.21]], "relaxed_in": "r²SCAN+rVV10", "before_relaxation": {"source": "a calculated one from the Alexandria database", "space_group": "P-3m1", "cell": {"a": 5.356, "c": 6.67}, "sites": [["Sb", "1a", 0, 0, 0], ["S", "2d", "1/3", "2/3", 0.2769], ["O", "2d", "1/3", "2/3", 0.4916], ["O", "6i", 0.1808, 0.8192, 0.1971]]}}, "notes_on_the_results": {"notes": ["DFT reaches this structure both by itself and after a learned potential has taken the relaxation's first steps. No distortion of lower symmetry was looked for, except any that an order of spins or orbitals brings, so the crystal may be unstable against one.", "Through its 6 O, Sb shares corners with 6 S. Through its 4 O, S shares corners with 3 Sb.", "The strongest bonds, judged by their lengths, form layers, and the shortest contact between those is O–O at 3.04 Å.", "Another structure of this formula, one from the Materials Project in space group Pbca, whose strongest bonds, judged by their lengths, form a three-dimensional network, lies 64 meV per atom below the crystal. That structure has a formation energy of −1.296 eV per atom and 13.5 Å³ per atom, and is listed with 88 atoms in its primitive cell. On its own mesh of k-points, that structure's gap is zero in r²SCAN+rVV10.", "No lower state came from starting with parallel or opposed spins.", "Its Fermi level lies about 1.2 eV above a gap of about 0.6 eV, with 1 electron between them for every 11 atoms, and about 0.4 eV below a gap of about 3.3 eV, with 1 hole between them for every 11 atoms.", "By the formula's charges, its Sb has a partly filled s shell, so in the real crystal those ions may split into two valences and open a gap. In our tests BaBiO₃, SrBiO₃ and BiO₂ were metals with one Bi site, but had gaps in lower forms with two."]}, "run_times": {"relaxation_and_ground_state": ["The learned potential PET-MAD, first guess at the structure, which DFT may not use (11 atoms): 14 s on 4 vCPUs (AMD EPYC).", "r²SCAN+rVV10 single point, 5 runs (11 atoms): from 5 s (144 k-points, light settings) to 10 s (72 k-points, spin-polarised) on 4 vCPUs (AMD EPYC), summing to 39 s.", "r²SCAN+rVV10 single point, 3 runs (22 atoms, 72 k-points, spin-polarised, light settings): 7 to 8 s each on 16 vCPUs (AMD EPYC), summing to 23 s.", "r²SCAN+rVV10 relaxation, 2 runs (11 atoms): 10 s (900 k-points, 2 steps) and 12 s (288 k-points, 9 steps) on 16 vCPUs (AMD EPYC).", "r²SCAN+rVV10 relaxation, 2 runs (11 atoms): 11 s (5×5×5 k-mesh, 6 steps) and 14 s (100 k-points, 8 steps) on 4 vCPUs (AMD EPYC).", "r²SCAN+rVV10 single point with band energies (11 atoms, 448 k-points, bands at 189 k-points): 8 s on 16 vCPUs (AMD EPYC).", "r²SCAN+rVV10 single point with density of states (11 atoms, 144 k-points, 1,152-point k-mesh for the density of states): 8 s on 16 vCPUs (AMD EPYC).", "r²SCAN+rVV10+SOC single point with density of states (11 atoms, 144 k-points, 1,152-point k-mesh for the density of states): 14 s on 16 vCPUs (AMD EPYC).", "Together these used 25 vCPU-minutes."]}}